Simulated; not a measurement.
{"formula": "Nb4RhC2", "space_group": "Cmcm", "property": "optical response and colour of a metal", "method": {"name": "r²SCAN", "program": "dft", "known_error": "In our tests on 21 metals, its reflectance near 633 nm missed the measured one by 4 percentage points in the median, but by 19 to 28 in copper, TiN and AuAl₂, and in an earlier test by 38 in VN."}, "notes": ["The spectrum is that of independent particles, without local fields or spin–orbit coupling. The free electrons' damping isn't calculated, but taken as 0.1 eV. The transitions between bands are smeared by 0.1 eV, and their lifetimes, which would smooth peaks and dips, are left out.", "A reflectance is a flat surface's at normal incidence, and the colour is that of its mirror reflection in daylight. They and ε are means over polarisations. The film is free-standing and has that mean ε, and the sunlight is AM1.5G. The sphere is far smaller than the wavelength, and a value for a range is a mean over photon energy.", "The lowest plasmon is taken as the first energy at which ε₁ rises through zero with an ε₂ under 2, or under 5 if that zero is sharp. The strongest peak of energy loss can lie far higher. Over 8 eV ε₁ often grazes zero, so the plasmon can be many eV wide, and another zero could have counted. Its energy hasn't been tested against measurement."], "values": {"unscreened_plasma_energy_of_free_electrons_eV": 3.2, "least_unscreened_plasma_energy_over_polarisations_eV": 2.38, "polarisation_of_plasmon_and_onset": "along a", "lowest_plasmon_eV": 21.57, "interband_onset_eV": null, "reflectance_percent": {"450 nm": 49, "550 nm": 54, "633 nm": 57, "650 nm": 59}, "permittivity_at_633_nm": {"ε1": -1.7, "ε2": 23}, "interband_ε2": {"0.5 eV": 85, "0.75 eV": 67, "1 eV": 48, "1.25 eV": 37, "1.5 eV": 32, "2 eV": 22, "3 eV": 17, "5 eV": 12}, "plasmonic_quality_−ε1/ε2_at_633_nm": 0.08, "colour_CIELAB": {"L*": 78, "a*": 2, "b*": 4, "C*": 5}, "sunlight_absorbed_by_an_opaque_piece_percent": 40, "daylight_through_a_10_nm_film_percent": 22, "width_of_hyperbolic_range_eV": 0.0, "absorption_of_a_small_sphere_in_water_um2_per_um3": {"400 to 700 nm": 13, "700 to 1350 nm": 3.9}, "mean_interband_ε2_from_800_to_2500_nm": 51}, "structure": {"cell": {"a": 3.202, "b": 10.725, "c": 11.379}, "sites": [["Nb", "4a", 0, 0, 0], ["Nb", "4c", 0, 0.4192, 0.25], ["Nb", "8f", 0, 0.2641, 0.6058], ["Rh", "4c", 0, 0.1069, 0.25], ["C", "8f", 0, 0.3657, 0.0617]], "relaxed_in": "r²SCAN", "starting_structure": "a calculated one from the Alexandria database"}, "ground_state": {"method": "r²SCAN", "program": "dft", "energy_above_hull_meV_per_atom": 43, "magnetic_order": "none"}, "notes_on_the_results": {"notes": ["The free electrons' plasma energy is 3.20 eV (4.1 along a, 2.9 along b and 2.4 along c). The plasmon is given for light polarised along a, where the crystal conducts best. That polarisation's ε₁ first rises through zero at 2.10 eV, but with an ε₂ of 18 that is too damped to count as a plasmon. The lowest zero that is sharp, or has little loss, is the plasmon at 21.57 eV.", "For light polarised along a, the ε₂ of the transitions between bands is already over 1 at 0.3 eV, the lowest energy that is looked at, so no onset is given. A clear window, in which it stays under 1 just above the plasmon, is looked for only where the plasmon lies under 5 eV.", "At 633 nm, depending on the polarisation, it reflects 55% along a, 56% along b and 60% along c, a contrast of 5 points.", "The absorption of a small sphere of it in water has no strong, clear peak between 0.5 and 5 eV, but rises to 42 μm² per μm³ by 5 eV. The sphere's plasmon needs ε₁ near −3.5 and a small ε₂.", "From 0.3 eV, the lowest energy that is looked at, to 1.77 eV, ε₁ is negative for one polarisation and positive for another, and that is the widest of several such stretches. But to count as hyperbolic it has to be larger in size than ε₂ in both, and no such range is 0.05 eV wide. Within that stretch it comes nearest at 1.12 eV, where ε is −30 + 41i along a, −6.8 + 49i along b and 24 + 33i along c."]}, "run_times": {"this_property": ["r²SCAN single point with independent-particle optics (14 atoms, 324 k-points, 189 bands, k·p interpolation between the k-points): 3.1 min on 4 vCPUs (Intel Xeon)."]}}